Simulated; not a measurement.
{"formula": "KNaGeO3", "space_group": "Pna2_1", "property": "refractive index and optical absorption", "method": {"name": "r²SCAN by independent particles, moved to HSE06's gap, without excitons, local fields, phonons or spin–orbit coupling", "program": "dft", "known_error": "In our tests on 54 crystals with direct gaps over 1.2 eV, it missed the refractive index measured below the gap by 3% on average, while Abbe numbers were about a quarter too high, and absorption near the edge was often only half the measured."}, "notes": ["The remaining notes are on the crystal's structure and ground state.", "The gap in r²SCAN is typically 20 to 30% too narrow, by our tests."], "values": {"refractive_index_at_long_wavelengths": 1.64, "electronic_permittivity": 2.67, "refractive_index_at_589_nm": 1.65, "refractive_index_at_589_nm_by_polarisation": {"along a": 1.65, "along b": 1.68, "along c": 1.63}, "birefringence_at_long_wavelengths": 0.045, "birefringence_at_589_nm": 0.047, "abbe_number": 47, "onset_of_direct_absorption_at_1_per_μm_eV": 5.35, "onset_above_band_gap_eV": 0.34, "onset_of_direct_absorption_at_10_per_μm_eV": 6.13, "direct_absorption_at_589_nm_per_μm": 0, "efficiency_of_an_ideal_solar_cell_0.5_μm_thick_by_direct_absorption_percent": 0.0}, "structure": {"cell": {"a": 6.89, "b": 10.643, "c": 4.765}, "sites": [["K", "4a", 0.1153, 0.2351, 0], ["Na", "4a", 0.1221, 0.9175, 0.0165], ["Ge", "4a", 0.1296, 0.5501, 0.9772], ["O", "4a", 0.0839, 0.531, 0.6031], ["O", "4a", 0.1341, 0.7078, 0.0444], ["O", "4a", 0.1633, 0.9614, 0.5352]], "relaxed_in": "r²SCAN", "starting_structure": "a calculated one from the Materials Project"}, "ground_state": {"method": "r²SCAN", "program": "dft", "energy_above_hull_meV_per_atom": 0, "magnetic_order": "none"}, "notes_on_the_results": {"notes": ["Every transition is moved up by 1.08 eV, which makes the least direct gap 5.01 eV, as in HSE06. That is also its band gap.", "The transition across r²SCAN's least direct gap, at Γ, is weak: its Kane energy 2|p|²/m is 0.37 eV, as a mean over polarisations (1.1 along a, 0.00 along b and 0.00 along c). The first transition at that point whose mean Kane energy is 1 eV or more lies 0.34 eV higher.", "Direct absorption that is under 1 per μm, but can still matter in a thick piece, begins at the least direct gap of 5.01 eV.", "Some polarisation reaches 1 per μm at 5.09 eV, and at 5.41 eV all of them do, a spread of 0.32 eV. By axis, it is first reached at 5.09 eV along a, 5.41 eV along b and 5.36 eV along c.", "Up to 12 eV, the mean ε₂, smoothed, has peaks of 2.0 at 8.1 eV, 2.5 at 9.6 eV and 2.4 at 10.8 eV.", "The onsets share the error of HSE06's gap. In our tests on crystals other than halides to which it gave 4 to 6 eV, HSE06 missed 14 measured band gaps by 0.4 eV on average, nearly always too narrow, and 28 edges of absorption by as much, either way."]}, "run_times": {"this_property": ["HSE06 single point with band energies (24 atoms, 16 k-points, bands at 4 k-points): 68 s on 16 vCPUs (AMD EPYC).", "r²SCAN single point with independent-particle optics, 2 runs (24 atoms, 48 k-points): 40 s (1 k-point for the optics, 43 empty bands) and 11 min (74 empty bands) on 4 vCPUs (AMD EPYC).", "Together these used 65 vCPU-minutes."]}}